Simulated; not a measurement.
{"what": "Modifying a surface, as before an etch: N replaced by 3 F, on β-Si₃N₄(0001) with 6.0 F and 6.0 NH per nm²", "coverage": "1 exchange in the cell, which is 0.7 per nm², or 1/3 for each (1×1) cell of the unreconstructed face", "series": "The coverage changes, through 1, 2, 3, 4 and 6 in the cell.", "method": "Plane-wave PAW DFT in our DFT code, with a smooth cutoff centred on 570 eV, a Γ-centred 2×2 mesh, a dipole correction, and Gaussian smearing of 0.02 eV, extrapolated to zero. Slabs and gases were relaxed in r²SCAN+rVV10. RPBE, rev-vdW-DF2 and HSE06 are single points on the r²SCAN+rVV10 structures and lattice, and of those only rev-vdW-DF2 has dispersion. The cell keeps the untreated lattice, so a modified layer can be strained. Energies have no zero-point, thermal or spin–orbit terms, and none is a barrier. Each slab's energy had a search for lower electronic states, spin-polarised ones included (a lighter one in HSE06). Each gas is the lowest of a few shapes, in each functional's own lowest spin, which needn't be the measured ground state.", "starting_surface": "F₉H₂₇N₆₀Si₄₅, over 149.9 Å². The slab was cut from the bulk crystal, with five atomic planes. Its lowest layers are held at the bulk's places, and their cut bonds are capped with H. Its top was annealed with the learned potential PET-MAD-S 1.6, and r²SCAN+rVV10 then chose among several forms. The crystal's own narrow channels run straight through the slab, to its held back. Its lowest empty level lies at its back.", "search": "Basin hopping with short anneals, on the learned potentials PET-MAD-XS and PET-MAD-S (1.6), which have no spin, tried 4,424 structures, with the added atoms on the surface, in its bonds and beneath it. The lowest structures at a neighbouring coverage (after a further search) were also tried here, first on a learned potential. The surface's own atoms could move, but none was added or lost beyond the exchange, which fixes only the net composition. A structure didn't count if a molecule had come off, if two like added atoms had bonded, if one lay among the held atoms, or if it stood over 6 Å above the starting top. DFT calculated 2 of them and relaxed 2, with PET-MAD-S choosing the optimiser's steps. The lowest in this cell needn't be the real surface's form, nor one that it can reach.", "known_errors": "This surface's values haven't been checked against measurements. On elemental metals, r²SCAN+rVV10 overbound 14 measured adatoms by a mean 12% of their bonds (0.41 eV), and RPBE erred by 5%. Against nine measured enthalpies of reactions among main-group gases, the bare electronic energies were off by a mean 2% (0.16 eV) in r²SCAN+rVV10, 8% in RPBE, 5% in rev-vdW-DF2 and 2% in HSE06. Against four of tungsten's fluorides, which also lack spin–orbit coupling, r²SCAN+rVV10 overbound by a mean 7% (0.9 eV). Removal energies haven't been checked against measurements, and aren't etch rates. They can jump by several eV between coverages, with how well the hole heals. Of about 1,600 whose remaining atoms another calculation also reached, a fifth were over 10% lower with the rest in its lowest known form. RPBE's removal energies can be far below the others'. In one test each on Si, TiN and HfO₂, relaxing the slabs in RPBE at its own volume raised them by 1, 5 and 19% (up to 0.65 eV), which closed under a fifth of that difference. A second search, twice as hard and from another seed, ended over 0.05 eV a cell above or below the first in 3 of 78 plain overlayers, and in 33 of 76 rebuilt layers. Those 33 differed by a median 3% of the mean reaction energy (0.04 eV), and four by over 10%. On the same structures and one k-point, VASP differed from our DFT code by a mean 0.7% in both 173 reaction energies (0.01 eV) and 100 removal energies (0.03 eV). Lower structures can still have been missed. A rebuilt layer's shift of levels depends on the structure that its search ended in, which all the methods share. In 76 such layers a second search moved it by a mean 22% (0.24 eV) in r²SCAN+rVV10, and by up to 2 eV, with a change of sign. It moved 78 plain overlayers' shifts by a mean 4%, and seven of those by 0.05 to 0.5 eV.", "lowest_structure_in_r²SCAN+rVV10": "Back bonds broken in the cell, besides those of the atoms that were exchanged: 1. Added atoms that lie beneath a neighbour: 0. Atoms other than H, N, O, S and halogens that lie over 1.2 Å from the starting places that they best match: 1 Si (up to 2.0 Å; 1 lifted by over 1.5 Å, and at most 1.8).", "reaction_energies_eV (negative is downhill)": [{"reaction": "N(surface) + 3 HF(g) → 3 F(surface) + NH₃(g)", "mean_from_the_starting_surface": {"r²SCAN+rVV10": -2.65, "RPBE": -2.11, "rev-vdW-DF2": -2.29, "HSE06": -2.25}, "methods_on_its_sign": "they agree"}, {"reaction": "N(surface) + 3/2 F₂(g) → 3 F(surface) + 1/2 N₂(g)", "mean_from_the_starting_surface": {"r²SCAN+rVV10": -10.09, "RPBE": -9.4, "rev-vdW-DF2": -9.58, "HSE06": -9.87}, "methods_on_its_sign": "they agree"}], "taking_off_an_atom": {"about": "The energy to take one atom of the surface into the gas, alone or with ligands from within 5 Å. PET-MAD-S ranked up to 12 unlike atoms that have enough within that reach, mostly with only their own and the nearest others, and DFT relaxed what the easiest of those left behind. That had no further search, so each value is an upper bound on its reaction's energy in this cell. A lone atom was taken from a modified site. Bonds and moves are net changes, since a like atom can drop into the hole. Only these products were tried.", "from_this_surface": [{"leaves_as": "SiF₄(g)", "its_unpaired_electrons_in_r²SCAN+rVV10": 0, "energy_eV": {"r²SCAN+rVV10": 4.29, "RPBE": 2.86, "rev-vdW-DF2": 3.81, "HSE06": 3.72}, "methods_on_the_sign": "they agree", "bonds_cut": {"Si–N": 1, "Si–F": 1}, "its_ligands": "It had 3 of its 4 ligands, and took 1 from other atoms.", "atoms_tried": 10, "largest_move_of_the_rest_Å": 0.33}]}, "the_modified_layer": {"about": "All in r²SCAN+rVV10, as means over each group. For the surface's own atoms, two numbers are the values before and after the modification. Bonds are judged by distance. A back bond joins two of the starting surface's atoms, other than H and terminal groups, and counts as broken once it's 25% longer or another atom has gone into it. ICOHP (more negative for a stronger covalent bond, and not a bond energy) and the bond order ICOBI come from our DFT code's own, still provisional projection, and compare only between bonds of the same elements. Bader's charges are left out where their basins are in doubt. Löwdin's depend on the projection, and show only trends.", "added_atoms": [{"atoms": "3 F, bonded to 1 Si", "height_over_those_Å": 1.0, "Bader_charge_e": -0.86, "Löwdin_charge_e": -0.46, "F–Si": {"length_Å": 1.575, "ICOHP_eV": -9.09, "ICOBI": 0.68}}], "lowest_and_highest_added_atom_over_the_starting_top_Å": [-1.47, 1.74], "mean_distance_to_the_nearest_like_added_atom_Å": {"F": 2.6}, "the_surface's_atoms": [{"atoms": "1 Si, bonded to 1 F of the added atoms", "rise_Å": -0.05, "Bader_charge_e": [3.22, 3.26], "change_of_Löwdin_charge_e": 0.13, "back_bonds_an_atom": {"before": 4.0, "kept": 3.0, "lost_in_the_exchange": 1.0}, "kept_back_bonds": {"to": "N", "length_Å": [1.737, 1.717], "ICOHP_eV": [-8.06, -8.37], "ICOBI": [0.778, 0.8]}}, {"atoms": "1 lifted Si, bonded to 2 F of the added atoms", "rise_Å": 1.84, "Bader_charge_e": [3.27, 3.34], "change_of_Löwdin_charge_e": 0.27, "back_bonds_an_atom": {"before": 3.0, "kept": 1.0, "broken": 1.0, "lost_in_the_exchange": 1.0}, "kept_back_bonds": {"to": "N", "length_Å": [1.715, 1.703], "ICOHP_eV": [-8.2, -8.58], "ICOBI": [0.783, 0.837]}}], "broken_back_bonds_in_the_cell": 1}, "levels_eV": {"about": "The edges are the highest filled and lowest empty levels on the mesh, from the vacuum over the top face. The whole slab's are often states of its untreated back, so the upper half's take only levels with a third or more of their weight above about the starting slab's middle, and can jump by 1 eV or more as a level crosses that share. They are a thin slab's, which may be surface states, and aren't the bulk's ionisation energy or electron affinity.", "edges": {"r²SCAN+rVV10": {"before": {"whole_slab": [-6.26, -1.6], "upper_half": [-6.26, -0.93]}, "after": {"whole_slab": [-6.47, -1.81], "upper_half": [-6.47, -1.15]}}, "HSE06": {"before": {"whole_slab": [-6.92, -1.87], "upper_half": [-6.92, -0.9]}, "after": {"whole_slab": [-7.14, -2.09], "upper_half": [-7.14, -1.08]}}}, "rise_of_the_vacuum_level_over_the_held_atoms'_potential": {"r²SCAN+rVV10": 0.22, "RPBE": 0.21, "rev-vdW-DF2": 0.21, "HSE06": 0.22}}, "other_structures": {"others_that_r²SCAN+rVV10_relaxed_to_within_0.01_to_0.2_eV_a_cell": 0, "some_with_other_sites_or_bonds (which needn't be the next lowest)": [{"r²SCAN+rVV10_energy_above_this_one_eV_a_cell": 1.01, "added_atoms": "3 F bonded to 1 Si. Broken bonds of the surface's own: 0."}]}, "structure": {"about": "Relaxed in r²SCAN+rVV10, in Cartesian Å, and without its 60 deepest atoms.", "cell": [[13.158, 0.0, 0.0], [-6.579, 11.395, 0.0], [0.0, 0.0, 28.0]], "added": ["F 2.86 3.27 12.00", "F 0.42 2.95 11.38", "F -0.22 2.39 8.78"], "others": ["Si 1.88 2.91 10.82", "F 2.21 1.39 10.50", "F 0.15 5.30 10.27", "F 4.47 4.87 10.26", "F 6.77 8.92 10.25", "F 8.62 5.20 10.25", "F -2.22 8.67 10.25", "F 6.77 1.33 10.25", "F 2.08 9.00 10.25", "F 10.99 1.10 10.23", "H -4.01 10.62 9.82", "H 4.67 9.59 9.81", "H -0.58 10.18 9.81", "H -1.96 5.77 9.81", "H 5.98 6.39 9.81", "H 4.65 1.97 9.81", "H 9.18 3.00 9.81", "H 2.61 6.83 9.78", "N 2.19 3.89 9.46", "N 8.79 0.01 9.14", "N -4.38 7.60 9.14", "Si 1.14 5.21 9.03", "Si 3.90 4.04 9.02", "Si 10.49 0.24 8.99", "Si 7.73 8.95 8.99", "Si 7.74 1.35 8.98", "Si -2.69 7.83 8.98", "Si 1.57 9.82 8.98", "Si 8.13 6.02 8.98", "N -4.45 10.34 8.96", "N 8.70 2.74 8.95", "N -0.12 9.94 8.95", "N -1.98 6.29 8.95", "N 4.58 2.50 8.94", "N 4.62 10.10 8.94", "N 6.44 6.16 8.94", "N 2.13 6.57 8.93", "H 1.95 1.85 8.31", "N -2.17 11.38 7.68", "N -2.19 3.81 7.66", "N 4.39 7.60 7.66", "Si -1.50 5.39 7.58", "Si -1.14 10.00 7.58", "Si 5.41 6.20 7.58", "Si 9.24 3.61 7.57", "Si 5.07 1.59 7.57", "N 0.23 5.15 7.57", "Si 5.09 9.19 7.57", "Si -3.90 11.17 7.57", "N 4.33 4.83 7.56", "Si 2.67 7.42 7.55", "N 6.79 1.38 7.54", "N -2.20 8.62 7.54", "N 8.57 5.20 7.54", "N 6.80 8.97 7.54", "N 10.98 1.03 7.53", "N 2.01 9.01 7.53", "Si -1.19 2.42 7.52", "N 2.00 1.33 7.45", "N 2.19 3.80 6.15", "N -1.94 6.22 6.11", "N 6.35 6.17 6.11", "N 8.78 0.01 6.11", "N 8.76 2.80 6.11", "N 4.64 2.42 6.11", "Si 1.16 5.18 6.10", "N 4.63 10.01 6.10", "N 8.77 7.59 6.10", "N 2.17 6.60 6.10", "N -0.21 9.98 6.10", "Si 3.91 4.00 6.10", "Si 1.51 2.21 6.10", "Si 7.74 1.39 6.10", "Si -2.67 7.80 6.09", "N -4.38 10.36 6.09", "Si 8.09 6.00 6.09", "Si 10.49 0.20 6.09", "N -0.22 2.41 6.09", "Si 7.75 8.98 6.09", "Si 1.51 9.82 6.09"]}, "run_times": ["r²SCAN+rVV10 relaxation of the starting surface in our DFT code, with other functionals' single points (141 atoms): 465 s on 16 vCPUs (AMD EPYC).", "r²SCAN+rVV10 relaxations of a gas in our DFT code, with other functionals' single points, 5 runs (2 to 5 atoms): 56 to 1,851 s each on 8 vCPUs (AMD EPYC).", "relaxations with the treatment undone, on the learned potential PET-MAD-S (1.6): 163 s on 16 vCPUs (AMD EPYC 9755).", "HSE06 single points in our DFT code, from r²SCAN+rVV10's states, 2 runs (141 to 143 atoms): 1,055 to 2,730 s each on 32 vCPUs (AMD EPYC 9755, Intel Xeon).", "basin hopping on the learned potentials PET-MAD-XS and PET-MAD-S (1.6), 4 runs (143 atoms): 1,305 to 2,818 s each on 16 vCPUs (AMD EPYC, Intel Xeon).", "r²SCAN+rVV10 relaxations of a coverage's candidates in our DFT code, with other functionals' single points (143 atoms): 1,381 s on 16 vCPUs (Intel Xeon 6975P-C).", "relaxations with a learned potential, and not DFT, 2 runs (143 atoms): 1 s each on one shared H100.", "r²SCAN+rVV10 relaxations of the surfaces that products leave behind, in our DFT code, with other functionals' single points (138 atoms): 704 s on 16 vCPUs (AMD EPYC)."]}